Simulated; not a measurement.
{"formula": "La2SiO4Se", "space_group": "Pbcm", "property": "band gap", "method": {"name": "HSE06, without phonons or spin–orbit coupling, but for the values that name the coupling", "program": "dft", "known_error": "In our tests on 150 semiconductors to which it gave 1 to 4 eV, HSE06 missed the measured gap by 0.3 eV on average, and was up to about 1 eV too narrow in ionic ones."}, "notes": ["Coordinates of k are in the reciprocal axes of the conventional cell."], "values": {"band_gap_eV": 3.75, "gap_type": "indirect", "valence_top_at": "Γ", "conduction_bottom_at": "zone-boundary point k = (0.5, 0, 0)", "least_direct_gap_eV": 3.83, "least_direct_gap_at": "zone-boundary point k = (0.5, 0, 0)", "band_gap_with_spin_orbit_eV": 3.73}, "structure": {"cell": {"a": 6.303, "b": 7.346, "c": 11.221}, "sites": [["La", "4c", 0.1067, 0.25, 0], ["La", "4d", 0.3754, 0.5381, 0.25], ["Si", "4c", 0.6114, 0.25, 0], ["O", "8e", 0.2341, 0.5789, 0.0325], ["O", "8e", 0.4529, 0.2313, 0.6154], ["Se", "4d", 0.0803, 0.8989, 0.25]], "relaxed_in": "r²SCAN", "starting_structure": "a calculated one from the Materials Project"}, "ground_state": {"method": "r²SCAN", "program": "dft", "energy_above_hull_meV_per_atom": 0, "band_gap_eV": 2.89, "magnetic_order": "none"}, "notes_on_the_results": {"notes": ["The gap with spin–orbit coupling is HSE06's, less the 0.02 eV that the coupling takes from the gap in r²SCAN on this structure."]}, "run_times": {"this_property": ["HSE06 single point (32 atoms, 16 k-points): 37 s on 16 vCPUs (AMD EPYC).", "r²SCAN+SOC single point with band energies (32 atoms, 16 k-points, with a search for the band edges over many further k-points): 43 s on 16 vCPUs (AMD EPYC).", "Together these used 21 vCPU-minutes.", "Of these, the runs added for a study of the band edges with spin–orbit coupling (methods run: r²SCAN+SOC) used 11 vCPU-minutes.", "A calculation may also rest on runs that weren't added for it."]}}